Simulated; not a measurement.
{"formula": "Na2Li3AuO4", "space_group": "C2/m", "property": "orbital make-up of the electronic states", "method": {"name": "r²SCAN, with Löwdin's projections of the states", "program": "our DFT code", "known_error": "In our tests on 61 crystals, our DFT code and VASP agreed within 0.05 eV on a centre and 1 point on a share nine times in ten, but another choice of orbitals often changes a share by 10 to 60% of itself, and typically moves a centre by 0.1 eV, or by 0.3 for an early metal's d and 0.7 for a metal's p."}, "notes": ["Our DFT code projects the states on free atoms' orbitals, made orthogonal by Löwdin's method, and our own script averages over energy, so counts and shares are approximate.", "A shell's centre is the mean energy of the middle 80% of its filled states, over all its element's atoms, and its marks are the means around their 10% and 90% points. Its count includes its share of the bonds, so a formally empty shell has one too.", "What a shell has below the lowest energy that is counted, as in the 2s bands of N, O and F, is left out, so its count can be short.", "Energies are from the valence-band top, and states are counted down to −12 eV. A shell may have gaps between its marks, so its centre is a mean and needn't be a level. Weight in a distant band can pull a mark far out, and the centre too.", "The shares of the highest filled and the lowest empty state are means over any states that are degenerate with them. Those within 0.3 eV can differ, since a flatter band nearby can outweigh that state.", "The rest of the states lies in shells that aren't named, such as most elements' outer s, or in no orbital, as between the atoms. Most metals' empty p shells aren't projected on, so their neighbours' counts and shares take in part of that weight.", "These states are calculated without spin–orbit coupling, which would split Au 5d.", "The remaining notes are on the crystal's structure and ground state.", "In our tests on compounds of Rh, Ir, Pd, Pt or Au with oxygen or a halogen, the gap in r²SCAN was typically 30 to 50% narrower than HSE06's, which may itself be too wide."], "values": {"filled_shells": {"Au 5d": {"electrons_per_atom": 8.8, "centre_eV": -4.11, "lower_mark_eV": -5.5, "upper_mark_eV": -0.6}, "O 2p": {"electrons_per_atom": 5.2, "centre_eV": -1.95, "lower_mark_eV": -4.9, "upper_mark_eV": -0.4}}, "shares_within_0.3_eV_of_the_valence_band_top_percent": {"O 2p": 73, "Au 5d": 23, "the rest": 3}, "shares_within_0.3_eV_of_the_conduction_band_bottom_percent": {"O 2p": 46, "Au 5d": 37, "the rest": 17}, "shares_of_the_highest_filled_state_percent": {"O 2p": 72, "Au 5d": 25, "the rest": 2}, "shares_of_the_lowest_empty_state_percent": {"O 2p": 43, "Au 5d": 38, "the rest": 19}}, "structure": {"cell": {"a": 4.919, "b": 9.77, "c": 5.159, "beta": 108.22}, "sites": [["Na", "4g", 0, 0.3125, 0], ["Li", "2a", 0, 0, 0], ["Li", "4h", 0, 0.214, 0.5], ["Au", "2d", 0, 0.5, 0.5], ["O", "8j", 0.2299, 0.1422, 0.2788]], "relaxed_in": "r²SCAN", "starting_structure": "a calculated one, made by putting other elements into a structure from the Materials Project or the Crystallography Open Database and relaxing it with the learned potential PET-OMat"}, "ground_state": {"method": "r²SCAN", "program": "our DFT code", "energy_above_hull_meV_per_atom": 24, "magnetic_order": "none"}, "run_times": {"this_property": ["Our DFT code, r²SCAN single point with density of states (10 atoms, 180 k-points, 2,028-point k-mesh for the density of states): 16 s on 16 vCPUs (Intel Xeon)."]}}